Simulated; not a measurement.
{"formula": "Fr2NpS3", "space_group": "C2/c", "property": "magnetic ground state among collinear orders", "method": {"name": "r²SCAN+rVV10", "program": "dft", "known_error": "On compounds of Ce, Yb and the actinides in our tests, it told rightly whether a magnet has a net moment or is an antiferromagnet in 29 of 41, and gave moments to 30 of 43 that have no magnetic order."}, "notes": ["The moments are spins alone, and a site's is that within a sphere whose radius is about 0.4 of its atom's shortest bond.", "A label such as S1 counts that element's sites, in the structure's order.", "The values with spin–orbit coupling rest on a further run, with no atom moved and the spins started along c. All the others leave it out. A small change in an actinide's spin doesn't show that the coupling matters little.", "Nearly all the compounds of Fr from which the hull is built are copies of like elements' compounds, so a missing competing phase is likelier than usual.", "A partly filled 5f shell has several states in r²SCAN, and a calculation can end in one that is up to 0.1 eV per atom above the lowest, with another gap and another ranking of the magnetic orders. An order of the 5f electrons can distort a crystal far more here than it really does: in our tests it strained a cubic one by 3.5%.", "The moments on neptunium are the spins alone, without the orbital moment, which opposes the spin and is usually as large or larger. The real moments on neptunium, and their order, may be quite different, or they may vanish.", "r²SCAN puts the filled 5f levels of neptunium too high and the empty ones too low, so the real gap may be much wider than r²SCAN's."], "caution": "Some of these results are doubtful; see the notes after them.", "structure": {"cell": {"a": 13.064, "b": 9.413, "c": 7.292, "beta": 92.27}, "sites": [["Fr", "8f", 0.157, 0.1573, 0.2237], ["Np", "4e", 0, 0.5852, 0.25], ["S", "4e", 0, 0.8517, 0.25], ["S", "8f", 0.1337, 0.4769, 0.4968]], "relaxed_in": "r²SCAN+rVV10", "starting_structure": "a guess, made by putting other elements into another crystal's structure, with its cell estimated from like compounds, by learned potentials and a fit to DFT's volumes"}, "values": {"magnetic_order": "ferromagnetic", "kind_of_order_is_decided_in_this_method": false, "net_moment_μB_per_formula_unit": 3.0, "magnetisation_T": 0.16, "site_moments_μB": {"Np": 2.81, "S1": -0.07, "S2": -0.07}, "with_spin_orbit": {"sizes_of_spin_moments_μB": {"Np": 2.66}, "net_spin_moment_μB_per_formula_unit": 2.87}, "without_it_on_the_same_k_points": {"sizes_of_spin_moments_μB": {"Np": 2.81}, "net_spin_moment_μB_per_formula_unit": 3.0}, "list_of_orders_from_another_structure_or_filling": [{"order": "spins opposed in half of the Np–Np pairs at 3.98 Å and half at 8.05 Å", "energy_meV_per_magnetic_atom": -34}, {"order": "spins opposed in all of the Np–Np pairs at 3.98 Å and all at 8.05 Å", "energy_meV_per_magnetic_atom": -21}, {"order": "spins opposed in all of the Np–Np pairs at 3.98 Å and none at 8.05 Å", "energy_meV_per_magnetic_atom": -21}, {"order": "spins opposed in all of the Np–Np pairs at 3.98 Å and half at 8.05 Å", "energy_meV_per_magnetic_atom": -21}, {"order": "parallel spins", "energy_meV_per_magnetic_atom": 0}]}, "ground_state": {"method": "r²SCAN+rVV10", "program": "dft", "energy_above_hull_meV_per_atom": 0}, "notes_on_the_results": {"notes": ["By their coarse meshes of k-points, the list's energies can be several meV off.", "The crystal's relaxation began in space group Cmcm with 12 atoms in the primitive cell, and didn't keep that symmetry.", "The magnetic order is undecided, since an order that lay near or below parallel spins in rougher runs has no final run on this structure. The values are for the lowest that has one.", "This is the lowest state found from ten collinear starts. The list's distances and energies, per Np, are from rougher runs with fewer k-points, on the structure to which parallel spins first relaxed. With the two compared states relaxed and with the full k-points, the best other state lies 9.5 meV per Np higher. The gap depends on the magnetic order: on the k-points of the final runs in r²SCAN+rVV10, an order with opposed spins at +9.5 meV per Np has a gap about 0.4 eV wider than the given order's. The list leaves out further states, from 0.0 up. In the list, the state at 0 is a metal.", "Parallel spins gain 60 meV per Np by a distortion that changes the crystal's symmetry, to which an opposed order led. Much of that gain may come from another filling of the f orbitals, and not from the atoms' moves.", "Another order, which lay 21 meV per Np below parallel spins in the rougher runs, has no final run on this state's structure. So their lead may be smaller.", "The list is from before parallel spins gained 60 meV per Np, so its differences hold much of that gain, and aren't couplings of the spins."]}}